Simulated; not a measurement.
{"layers_of": "NO", "formula": "NO", "series": "Only the coverage changes.", "face": "hexagonal MoSi₂(10-11)", "about": "Part of a network of reactions for the thermal atomic layer deposition of MoSi2 on itself. The slab was cut from the crystal at rev-vdW-DF2's lattice (a = 4.612, c = 6.600 Å), and is 6.8 Å thick, with its lowest 45% of atoms held and Si outermost. In rev-vdW-DF2 it had the lowest surface energy, by only 0.7%, of 24 endings of 6 low-index faces that aren't polar, each in its smallest cell, at chemical potentials midway between those of the film's equilibria with its two neighbouring solids. In rev-vdW-DF2's tests of this slab with Cl, CO and an adatom, a finer k-mesh than the energies' moved an energy of adsorption by up to 0.02 eV (1.5%), a wider cell (where the site was the same) by 0.02 eV (1.3%), and more held layers by 0.03 eV (2.0%), where the percentages are of those energies' mean size. The solid MoSi2 of a cycle's reactions is the usual form, against which this one's static energy is +0.028 eV an atom in rev-vdW-DF2. The film is taken to be this form of the crystal, though it may grow in another, or be amorphous.", "method": "Plane-wave PAW DFT in our DFT code. rev-vdW-DF2 made the structures and vibrations, from starts that learned potentials proposed, and r²SCAN+rVV10, optB88-vdW and RPBE are single points on those structures. optB88-vdW is close kin to rev-vdW-DF2, so their agreement shows little. RPBE has no dispersion, so it binds large fragments too weakly, to the slab and to each other. A star marks what is adsorbed. Energies are electronic, with no zero-point energy unless they say so. PET-MAD ran with D3 dispersion. The slab is Mo18Si42, with its lowest 27 atoms held, in a cell of 1.07 nm² by 22.5 Å, with a dipole correction. Its k-mesh is 2×2 shifted for structures and 3×3 for energies, which are extrapolated from a Gaussian smearing of 0.2 eV. Each energy had a search for lower electronic states. rev-vdW-DF2's also tested for a magnet, and the other methods have spin only where it found one. Each layer is the lowest that was found with every copy whole and touching the slab, and with no atom of the slab over about 1.8 Å from its site. It has to repeat with the cell, so an order that doesn't fit is missed. Copies may not come within bonding distance, of about 1.25 single bonds, except by metal, Si or B atoms, or as bare P. Nothing here tests a layer against breaking up, or against a compound of the film.", "known_errors": ["Against 9 binding energies of H, O and small molecules on Ru, Rh and Ir, derived from measurements, the mean absolute error was 0.33 eV (29% of the mean size) in rev-vdW-DF2, 0.49 (43%) in r²SCAN+rVV10, 0.33 (29%) in optB88-vdW and 0.29 (25%) in RPBE. In rev-vdW-DF2, all of them were too strong. RPBE's error is mostly that of NH₃ and two alkanes, which it binds too weakly or not at all. In rev-vdW-DF2, 7 differences between them of over 0.2 eV (0.61 on average) were 25% off, and 100% had the right sign. So rev-vdW-DF2 missed our pass mark (0.2 eV and 25%, with differences under 50% off and 85% right in sign). Trends between faces are barely tested. No measured case had a halogen, a precursor or a large ligand, or was on Mo or a compound.", "Against the 7 densest layers seen in vacuum on Ru and Rh, the mean absolute error was 0.10 of a layer (17% of the mean size) in rev-vdW-DF2, 0.14 (23%) in r²SCAN+rVV10, 0.10 (17%) in optB88-vdW and 0.08 (14%) in RPBE. Ours end where one more molecule binds by under 30 kT, partly at assumed temperatures, and Cl's and Br's were 56% and 31% too dense in rev-vdW-DF2, though slow sticking may limit the measured ones. Against 2 measured falls of binding with coverage on Ru, the mean absolute error was 0.18 eV (41% of the mean size) in rev-vdW-DF2, 0.15 (34%) in r²SCAN+rVV10, 0.18 (40%) in optB88-vdW and 0.07 (16%) in RPBE. So rev-vdW-DF2 met our pass mark (20% in the layers, and 0.2 eV and 50% in the falls). No measured case was of a large ligand, or on Mo or a compound.", "For 42 random fragments and faces, a search twice as long from another seed differed by 0.010 eV a copy on average over 216 counts (4% of their mean change with coverage), and 0.24 at worst, where no atom of the slab had moved by over 0.8 Å. Where one had, it was 0.037 eV a copy on average over 69 counts (11% of their mean change with coverage), and 0.23 at worst.", "In 54 random cases with no spin in the narrower cells, VASP's r²SCAN+rVV10 gave the changes in a copy's mean energy with coverage within 0.011 eV of this program's on average (2.4% of their mean size), and 0.05 eV at worst."], "search": "At each count the learned potential PET-MAD began 80 to 96 relaxations, of ordered and random arrangements and of changes to the lowest. Another learned potential also ranked the lowest, with short anneals. DFT relaxed up to 7 of each count, and a lower one may exist.", "reaction": "NO(g) → NO*", "how_to_read": "A further copy's energy is the mean for those added since the row before. Structures have z from the clean slab's highest atom. Only the last listed copy vibrates, with everything else still, and it needn't be a typical one.", "clean_face_in_rev-vdW-DF2": {"sides_Å": [[10.36, 0.0], [-1.12, 10.3]], "repeats_of_its_smallest_cell": 3, "work_function_eV": 5.07, "highest_atoms_Å": "Si 7.35 4.27 -2.24; Si 4.27 0.84 -2.24; Si 0.07 7.71 -2.24; Mo 5.42 5.99 -2.35; Mo 2.34 2.56 -2.35; Mo 8.50 9.43 -2.35; Mo 9.78 3.63 -1.65; Mo 6.70 0.19 -1.65; Mo 2.50 7.06 -1.65; Mo 5.26 3.06 -1.21; Mo 1.06 9.92 -1.21; Mo 8.34 6.49 -1.21; Si 0.32 1.28 -1.00; Si 6.47 8.15 -1.00; Si 3.40 4.71 -1.00; Si 7.66 2.41 -0.60; Si 3.46 9.27 -0.60; Si 0.38 5.84 -0.60; Si 1.50 3.45 0.00; Si 8.78 0.02 0.00; Si 4.57 6.89 0.00; Si 6.31 5.17 0.00; Si 3.23 1.74 0.00; Si 9.38 8.61 0.00"}, "layers": [{"copies": 1, "per_nm²": 0.9, "each_further_copy_eV": {"rev-vdW-DF2": -2.49, "r²SCAN+rVV10": -2.62, "optB88-vdW": -2.54, "RPBE": -1.57, "range": "1.05 eV, 46% of their mean size (0.13 eV without RPBE)", "signs": "agree"}, "in_rev-vdW-DF2": {"copies_by_their_bonds": {"N to 2 Si; O to 1 Mo and 1 Si": 1}, "bonds_to_the_slab_Å": {"N–Si": "1.82 to 1.83", "O–Mo": "2.37", "O–Si": "1.74"}, "mean_bader_charge_e": -2.27, "work_function_eV": 5.18, "largest_move_of_a_slab_atom_Å": 0.22, "the_last_copy's_wavenumbers_cm-1": "265 354 429 521 595 627", "structure_Å": "N 2.40 4.86 0.47; O 1.61 6.17 0.31"}}, {"copies": 2, "per_nm²": 1.9, "each_further_copy_eV": {"rev-vdW-DF2": -2.43, "r²SCAN+rVV10": -2.42, "optB88-vdW": -2.45, "RPBE": -1.62, "range": "0.83 eV, 37% of their mean size (0.03 eV without RPBE)", "signs": "agree"}, "mean_of_all_copies_eV": {"rev-vdW-DF2": -2.46, "r²SCAN+rVV10": -2.52, "optB88-vdW": -2.5, "RPBE": -1.59}, "in_rev-vdW-DF2": {"copies_by_their_bonds": {"N to 1 Mo and 2 Si; O to 1 Si": 1, "N to 2 Si; O to 1 Mo and 1 Si": 1}, "bonds_to_the_slab_Å": {"N–Mo": "2.05", "N–Si": "1.80 to 2.34", "O–Mo": "2.38", "O–Si": "1.73"}, "to_the_nearest_other_copy_Å": "3.91", "mean_bader_charge_e": -2.05, "work_function_eV": 5.28, "largest_move_of_a_slab_atom_Å": 0.44, "the_last_copy_is_bonded": "N to 2 Si; O to 1 Mo and 1 Si", "the_last_copy's_wavenumbers_cm-1": "263 353 435 526 596 630", "structure_Å": "N -1.10 7.21 0.46; O 0.07 6.54 0.97; N 5.50 8.29 0.44; O 4.69 9.59 0.32"}}, {"copies": 3, "per_nm²": 2.8, "each_further_copy_eV": {"rev-vdW-DF2": -2.28, "r²SCAN+rVV10": -2.42, "optB88-vdW": -2.31, "RPBE": -1.32, "range": "1.10 eV, 53% of their mean size (0.14 eV without RPBE)", "signs": "agree"}, "mean_of_all_copies_eV": {"rev-vdW-DF2": -2.4, "r²SCAN+rVV10": -2.49, "optB88-vdW": -2.43, "RPBE": -1.5}, "in_rev-vdW-DF2": {"copies_by_their_bonds": {"N to 2 Si; O to 1 Mo and 1 Si": 2, "N to 1 Mo and 2 Si; O to 1 Si": 1}, "bonds_to_the_slab_Å": {"N–Mo": "2.06", "N–Si": "1.79 to 2.34", "O–Mo": "2.32 to 2.39", "O–Si": "1.73 to 1.74"}, "to_the_nearest_other_copy_Å": "3.91 to 4.11", "mean_bader_charge_e": -2.12, "work_function_eV": 5.32, "largest_move_of_a_slab_atom_Å": 0.41, "the_last_copy_is_bonded": "N to 2 Si; O to 1 Mo and 1 Si", "the_last_copy's_wavenumbers_cm-1": "256 358 434 530 598 646", "structure_Å": "N -1.12 7.22 0.49; O 0.06 6.55 0.98; N 9.73 1.50 0.47; O 8.92 2.79 0.30; N 5.47 8.25 0.45; O 4.65 9.53 0.33"}}, {"copies": 5, "per_nm²": 4.7, "mean_of_all_copies_eV": {"rev-vdW-DF2": -2.31, "r²SCAN+rVV10": -2.4, "optB88-vdW": -2.35, "RPBE": -1.45}, "in_rev-vdW-DF2": {"copies_by_their_bonds": {"N to 1 Mo and 2 Si; O to 1 Si": 2, "N to 2 Si; O to 1 Mo and 1 Si": 1, "N to 1 Mo and 2 Si; O to 1 Mo and 1 Si": 1, "N to 2 Si; O to 1 Si": 1}, "bonds_to_the_slab_Å": {"N–Mo": "2.07 to 2.36", "N–Si": "1.76 to 2.30", "O–Mo": "2.25 to 2.44", "O–Si": "1.71 to 1.78"}, "to_the_nearest_other_copy_Å": "2.70 to 3.96", "mean_bader_charge_e": -2.16, "work_function_eV": 5.62, "largest_move_of_a_slab_atom_Å": 0.84, "the_last_copy_is_bonded": "N to 1 Mo and 2 Si; O to 1 Si", "the_last_copy's_wavenumbers_cm-1": "199 289 390 478 624 800", "structure_Å": "N 9.65 1.39 0.46; O 8.89 2.72 0.35; N 8.36 8.98 0.08; O 7.41 7.83 0.25; N 4.23 5.73 1.03; O 5.62 5.37 1.38; N 2.01 10.75 0.45; O 3.13 10.04 0.99; N -0.48 6.74 0.32; O -0.43 7.39 1.72"}}, {"copies": 7, "per_nm²": 6.6, "mean_of_all_copies_eV": {"rev-vdW-DF2": -2.08, "r²SCAN+rVV10": -2.15, "optB88-vdW": -2.12, "RPBE": -1.23}, "in_rev-vdW-DF2": {"copies_by_their_bonds": {"N to 1 Mo and 1 Si; O to 1 Si": 2, "N to 2 Si; O to 1 Mo and 1 Si": 1, "N to 1 Mo and 3 Si; O to 1 Si": 1, "N to 1 Mo and 2 Si; O to 1 Si": 1, "N to 1 Si; O to 1 Si": 1, "N to 2 Si; O to 1 Si": 1}, "bonds_to_the_slab_Å": {"N–Mo": "1.98 to 2.35", "N–Si": "1.70 to 2.26", "O–Mo": "2.37", "O–Si": "1.66 to 1.73"}, "to_the_nearest_other_copy_Å": "2.57 to 2.87", "mean_bader_charge_e": -2.06, "work_function_eV": 6.15, "largest_move_of_a_slab_atom_Å": 1.42, "the_last_copy_is_bonded": "N to 1 Mo and 1 Si; O to 1 Si", "the_last_copy's_wavenumbers_cm-1": "213 326 390 589 643 773", "structure_Å": "N 5.32 8.28 0.50; O 4.50 9.56 0.24; N -0.71 2.25 -0.10; O 0.16 2.65 1.06; N -0.72 6.80 0.22; O -0.56 7.75 1.24; N 1.72 9.75 0.93; O 2.13 11.11 1.37; N 8.05 10.23 1.59; O 9.45 10.22 1.86; N 2.44 4.43 0.59; O 1.52 5.49 1.07; N 6.11 3.79 0.49; O 7.34 3.19 1.01"}}, {"copies": 8, "per_nm²": 7.5, "mean_of_all_copies_eV": {"rev-vdW-DF2": -1.96, "r²SCAN+rVV10": -2.02, "optB88-vdW": -1.99, "RPBE": -1.14}, "in_rev-vdW-DF2": {"copies_by_their_bonds": {"N to 1 Mo and 2 Si; O to 1 Si": 2, "N to 2 Si; O to 1 Mo and 1 Si": 1, "N to 1 Mo and 3 Si; O to 1 Si": 1, "N to 1 Mo and 1 Si; O to 1 Si": 1, "N to 1 Si; O to 1 Si": 1, "N to 2 Si; O to 1 Si": 1, "N to 2 Si": 1}, "bonds_to_the_slab_Å": {"N–Mo": "1.99 to 2.35", "N–Si": "1.70 to 2.31", "O–Mo": "2.30", "O–Si": "1.66 to 1.73"}, "to_the_nearest_other_copy_Å": "2.56 to 2.82", "mean_bader_charge_e": -1.95, "work_function_eV": 6.42, "moment_of_the_cell_μB": 0.35, "largest_move_of_a_slab_atom_Å": 1.41, "the_last_copy_is_bonded": "N to 2 Si", "the_last_copy's_wavenumbers_cm-1": "81 199 327 361 617 1346", "structure_Å": "N 5.34 8.33 0.46; O 4.49 9.70 0.17; N -0.66 2.22 -0.11; O 0.20 2.62 1.05; N -0.70 6.77 0.24; O -0.55 7.75 1.23; N 1.72 9.77 0.93; O 2.08 11.14 1.37; N 8.04 10.24 1.57; O 9.45 10.22 1.84; N 2.47 4.42 0.58; O 1.59 5.49 1.10; N 6.24 3.61 0.49; O 7.41 2.98 1.05; N 5.08 5.90 1.25; O 4.81 5.54 2.40"}}, {"copies": 9, "per_nm²": 8.4, "mean_of_all_copies_eV": {"rev-vdW-DF2": -1.9, "r²SCAN+rVV10": -1.95, "optB88-vdW": -1.92, "RPBE": -1.09}, "in_rev-vdW-DF2": {"copies_by_their_bonds": {"N to 1 Mo and 2 Si; O to 1 Si": 2, "N to 2 Si; O to 1 Mo and 1 Si": 1, "N to 1 Mo and 3 Si; O to 1 Si": 1, "N to 1 Mo and 1 Si; O to 1 Si": 1, "N to 1 Si; O to 1 Si": 1, "N to 3 Si; O to 1 Si": 1, "N to 2 Si": 1, "N to 1 Mo and 1 Si": 1}, "bonds_to_the_slab_Å": {"N–Mo": "2.00 to 2.36", "N–Si": "1.70 to 2.38", "O–Mo": "2.31", "O–Si": "1.66 to 1.73"}, "to_the_nearest_other_copy_Å": "2.59 to 2.82", "mean_bader_charge_e": -1.83, "work_function_eV": 6.59, "largest_move_of_a_slab_atom_Å": 1.41, "the_last_copy_is_bonded": "N to 1 Mo and 1 Si", "the_last_copy's_wavenumbers_cm-1": "102 237 351 412 534 1457", "structure_Å": "N 5.34 8.40 0.40; O 4.52 9.69 0.18; N -0.67 2.21 -0.13; O 0.16 2.60 1.04; N -0.55 6.80 0.16; O -0.47 7.71 1.23; N 2.84 -0.52 0.92; O 3.19 0.85 1.38; N 8.03 10.21 1.59; O 9.44 10.19 1.83; N 2.46 4.37 0.63; O 1.66 5.49 1.19; N 6.17 3.48 0.62; O 7.49 3.03 1.02; N 4.83 5.86 1.30; O 5.01 6.06 2.52; N 7.33 6.29 0.78; O 7.52 6.42 1.97"}}, {"copies": 10, "per_nm²": 9.4, "mean_of_all_copies_eV": {"rev-vdW-DF2": -1.83, "r²SCAN+rVV10": -1.88, "optB88-vdW": -1.88, "RPBE": -1.01}, "in_rev-vdW-DF2": {"copies_by_their_bonds": {"N to 1 Mo and 2 Si; O to 1 Si": 3, "N to 2 Si; O to 1 Mo and 1 Si": 2, "N to 2 Si": 2, "N to 1 Mo": 1, "N to 1 Mo and 3 Si; O to 1 Si": 1, "N to 2 Si; O to 1 Si": 1}, "bonds_to_the_slab_Å": {"N–Mo": "2.08 to 2.39", "N–Si": "1.72 to 2.34", "O–Mo": "2.29 to 2.48", "O–Si": "1.67 to 1.74"}, "to_the_nearest_other_copy_Å": "2.28 to 2.97", "mean_bader_charge_e": -1.77, "work_function_eV": 6.42, "moment_of_the_cell_μB": 0.56, "largest_move_of_a_slab_atom_Å": 1.64, "the_last_copy_is_bonded": "N to 2 Si", "the_last_copy's_wavenumbers_cm-1": "94 190 321 372 598 1304", "structure_Å": "N 1.57 9.13 1.00; O 1.85 10.40 1.76; N 2.45 4.76 0.36; O 1.66 6.03 0.18; N 7.29 6.28 0.67; O 7.42 6.55 1.80; N 5.46 8.28 0.43; O 4.53 9.50 0.32; N -0.42 1.98 0.06; O 0.64 2.35 1.06; N 8.33 9.50 1.03; O 9.49 9.84 1.96; N -0.64 7.19 0.45; O -0.52 6.14 1.58; N 4.18 2.34 0.51; O 4.72 2.80 1.74; N 5.05 5.63 1.37; O 5.30 6.08 2.53; N 7.38 3.49 1.28; O 8.21 3.68 2.19"}}, {"copies": 11, "per_nm²": 10.3, "mean_of_all_copies_eV": {"rev-vdW-DF2": -1.71, "r²SCAN+rVV10": -1.76, "optB88-vdW": -1.76, "RPBE": -0.88}, "in_rev-vdW-DF2": {"copies_by_their_bonds": {"N to 1 Mo and 2 Si; O to 1 Si": 4, "N to 1 Si; O to 1 Si": 2, "N to 2 Si; O to 1 Mo and 1 Si": 2, "N to 1 Mo and 1 Si": 1, "N to 2 Si": 1, "N to 1 Mo and 1 Si; O to 1 Si": 1}, "bonds_to_the_slab_Å": {"N–Mo": "2.08 to 2.55", "N–Si": "1.71 to 1.92", "O–Mo": "2.27 to 2.34", "O–Si": "1.69 to 1.79"}, "to_the_nearest_other_copy_Å": "2.53 to 2.73", "mean_bader_charge_e": -1.75, "work_function_eV": 6.67, "moment_of_the_cell_μB": 0.78, "largest_move_of_a_slab_atom_Å": 1.44, "the_last_copy_is_bonded": "N to 1 Mo and 1 Si; O to 1 Si", "the_last_copy's_wavenumbers_cm-1": "239 270 343 441 619 898", "structure_Å": "N -0.02 9.82 0.64; O 0.07 10.29 1.76; N 7.55 10.02 1.91; O 8.05 8.79 1.62; N -0.54 2.07 0.17; O 0.50 2.55 1.15; N 6.96 3.00 0.62; O 7.23 1.93 1.56; N 4.77 5.86 1.40; O 4.54 6.33 2.51; N 2.38 10.58 0.48; O 2.54 9.52 1.56; N 5.60 8.30 0.32; O 4.80 9.58 0.13; N 4.43 2.41 2.28; O 5.13 3.51 2.47; N -0.76 7.00 0.40; O -0.61 6.03 1.55; N 2.50 4.74 0.39; O 1.66 5.95 0.22; N 7.10 5.60 0.39; O 7.30 5.40 1.77"}}], "denser_layers": "With 12 copies DFT's relaxations left no such layer: a copy broke up (4 starts). So the last row is where the search ended, and a real layer may saturate before or after it.", "lower_structures": ["In rev-vdW-DF2, with 1 in the cell, a start in which a copy broke up ended 0.92 eV a cell lower, so that layer is at best metastable.", "In rev-vdW-DF2, with 5 in the cell, a start in which a copy broke up ended 2.28 eV a cell lower, so that layer is at best metastable.", "In rev-vdW-DF2, with 7 in the cell, a start in which a copy broke up ended 7.86 eV a cell lower, so that layer is at best metastable.", "In rev-vdW-DF2, with 8 in the cell, a start in which a copy broke up ended 9.19 eV a cell lower, so that layer is at best metastable.", "In rev-vdW-DF2, with 10 in the cell, a start in which one of the slab's atoms left its site ended 0.84 eV a cell lower, so that layer is at best metastable.", "In rev-vdW-DF2, with 11 in the cell, a start in which a copy broke up ended 2.56 eV a cell lower, so that layer is at best metastable."], "whether_the_methods_agree_on_further_copies": {"margin_eV": 0.05, "on_each_member's_sign": {"agree": 3, "disagree": 0}, "on_each_pair's_order": {"agree": 1, "disagree": 1, "too_close_to_tell": 1}}, "doubts": ["Some of these results are doubtful; see the notes after them."], "notes_on_the_results": {"doubts": ["The layer of 11 has a force of 0.44 eV/Å in the run that gave its energy.", "With 5, 7, 8, 9, 10, 11 in the cell, atoms of the slab move by up to 1.6 Å, which the listed structures don't show. So those energies include a lifting of atoms or a rebuilding of the face, which wasn't searched for itself. They can lie several eV a cell above the lowest, so no further copy's energy is listed between such a row and the next."]}, "run_times": ["a search for a fragment's layers with the learned potential PET-MAD (84 atoms): 2,957 s on 16 vCPUs (AMD EPYC).", "anneals by molecular dynamics, and relaxations with a learned potential, and not DFT, 10 runs (62 to 84 atoms): 80 to 164 s each on one shared H100.", "relaxations with a learned potential, and not DFT, 10 runs (62 to 84 atoms): 1 to 5 s each on one shared H100.", "rev-vdW-DF2 relaxation of a slab in our DFT code, 44 runs (60 to 84 atoms): 26 to 716 s each on 16 vCPUs (AMD EPYC, Intel Xeon).", "rev-vdW-DF2 single point on a slab in our DFT code, with a search for lower electronic states, 11 runs (60 to 82 atoms): 17 to 635 s each on 16 vCPUs (AMD EPYC, Intel Xeon).", "r²SCAN+rVV10 single point on a slab in our DFT code, with a search for lower electronic states, 10 runs (60 to 82 atoms): 56 to 284 s each on 16 vCPUs (AMD EPYC, Intel Xeon).", "optB88-vdW single point on a slab in our DFT code, with a search for lower electronic states, 10 runs (60 to 82 atoms): 21 to 401 s each on 16 vCPUs (AMD EPYC, Intel Xeon).", "RPBE single point on a slab in our DFT code, with a search for lower electronic states, 10 runs (60 to 82 atoms): 16 to 476 s each on 16 vCPUs (AMD EPYC, Intel Xeon).", "rev-vdW-DF2 force constants of an adsorbate by finite differences in our DFT code, 9 runs (62 to 82 atoms): 100 to 266 s each on 16 vCPUs (AMD EPYC, Intel Xeon)."]}